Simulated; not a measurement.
{"material": "amorphous Ta₄₁Hf₂₇Zr₂₇Al₅ oxide", "nominal_atomic_percent": {"Al": 1.57, "Hf": 8.49, "O": 68.55, "Ta": 12.89, "Zr": 8.49}, "how_its_cells_were_made": "The learned potential PET-MAD-S 1.6 cooled 6 melts of about 101 atoms (starting temperature 4200 to 4500 K) at 92 to 99 K/ps, with its pressure corrected to DFT's, to 45% of their starting temperature, and then to 300 K in a few ps. VASP, in r²SCAN+rVV10 without spin, then relaxed each glass's atoms and volume at 0 K. Springs kept the hot anions from pairing. So fast a quench leaves more disorder than a real glass has, and the composition may really crystallise or unmix.", "cell": "Number 1 of 6. One cell's values scatter about the glass's.", "atoms_in_the_cell": {"Al": 1, "Hf": 9, "O": 70, "Ta": 13, "Zr": 9}, "structure": {"method": "A learned potential's quench, last relaxed in r²SCAN+rVV10 by our DFT code.", "cubic_cell_side_angstrom": 10.854, "positions_angstrom": {"Al": [[7.2, 2.85, 10.53]], "Hf": [[9.05, 8.82, 3.77], [4.25, 4.6, 4.37], [0.78, 7.15, 1.22], [7.05, 0.0, 1.13], [10.06, 4.52, 10.17], [7.57, 9.98, 6.37], [2.54, 10.15, 0.08], [2.64, 4.68, 9.76], [7.99, 6.11, 1.14]], "O": [[2.53, 2.58, 6.11], [6.08, 1.08, 2.54], [2.44, 2.21, 2.27], [7.89, 4.42, 0.0], [8.95, 5.91, 5.31], [2.75, 0.78, 9.52], [8.9, 10.35, 0.04], [3.97, 8.82, 0.17], [5.81, 3.3, 5.28], [5.83, 1.85, 0.16], [10.69, 8.09, 4.67], [0.68, 5.55, 9.35], [10.17, 2.26, 6.18], [3.01, 10.77, 6.81], [5.95, 6.67, 1.31], [2.32, 4.12, 3.96], [9.94, 2.61, 9.16], [1.45, 10.3, 1.81], [6.28, 9.15, 1.81], [10.25, 3.82, 1.26], [6.31, 10.53, 4.77], [10.34, 8.67, 2.01], [2.65, 6.66, 8.58], [1.95, 5.5, 0.88], [0.47, 0.26, 10.55], [2.09, 7.9, 2.5], [8.61, 10.42, 2.54], [0.45, 4.64, 5.99], [10.44, 1.26, 2.23], [8.2, 1.95, 0.93], [10.08, 8.43, 9.3], [10.71, 3.28, 3.62], [4.87, 2.05, 7.57], [5.78, 9.71, 7.18], [4.04, 7.9, 6.06], [3.71, 3.57, 0.31], [9.9, 6.25, 0.51], [4.51, 8.93, 3.79], [4.93, 3.31, 2.88], [1.26, 8.89, 7.42], [4.09, 6.42, 3.48], [0.32, 5.86, 3.09], [8.3, 4.58, 2.66], [1.4, 8.3, 10.5], [8.11, 7.32, 2.76], [4.28, 5.0, 6.32], [9.55, 10.15, 5.5], [0.79, 0.87, 7.72], [7.32, 1.27, 6.16], [8.05, 8.17, 7.65], [7.41, 8.4, 4.89], [3.79, 0.36, 1.39], [10.46, 6.85, 7.16], [2.14, 3.08, 8.55], [4.52, 4.73, 8.82], [6.54, 9.87, 10.19], [6.53, 5.96, 7.22], [1.11, 0.99, 4.61], [7.91, 2.42, 3.87], [1.13, 3.25, 10.69], [7.95, 3.92, 6.64], [1.94, 6.66, 5.32], [5.37, 7.4, 9.22], [8.92, 5.4, 8.71], [4.2, 0.95, 4.47], [6.22, 5.68, 4.21], [8.47, 10.75, 8.16], [2.22, 9.61, 4.69], [7.76, 7.68, 10.53], [7.16, 2.8, 8.79]], "Ta": [[0.12, 6.23, 4.93], [0.82, 1.77, 9.44], [6.11, 1.5, 4.38], [9.17, 2.75, 2.4], [0.82, 2.94, 5.29], [0.81, 7.49, 8.55], [10.33, 10.48, 1.36], [8.44, 6.29, 7.22], [3.12, 1.6, 7.62], [2.9, 7.79, 4.14], [8.39, 9.16, 9.38], [4.39, 2.25, 1.41], [5.71, 8.17, 0.01]], "Zr": [[4.5, 9.87, 5.74], [2.54, 0.4, 3.29], [8.61, 2.07, 7.46], [4.45, 6.64, 7.59], [0.69, 10.33, 6.07], [5.84, 3.86, 7.45], [6.05, 7.59, 3.31], [1.35, 3.96, 2.12], [7.63, 4.43, 4.61]]}}, "density": {"method": "The volume that VASP's r²SCAN+rVV10 gave after the learned potential's quench.", "known_error": "It was 4% from the measured density (root mean square) in 45 oxide glasses and dense films.", "g_per_cm3": 7.7}, "thermal_conductivity": {"method": "Calculated by the harmonic theory of Allen and Feldman, in r²SCAN+rVV10 without spin, by our plane-wave PAW DFT code. That relaxed the cell's atoms again at its volume, to 0.003 eV/Å, and found its force constants by perturbation theory, at 500 eV and Γ. They were interpolated to 4×4×4 wavevectors, with the long-ranged forces of the Born charges. A mode's diffusivity sums its couplings to the others by the heat flux, and we gave that sum's delta function a Gaussian's standard deviation of 1.1 meV, which is four spacings of the lower half of the modes. The modes have Bose–Einstein statistics, and the structure is frozen at every temperature. Anharmonicity, the long free paths of sound waves, any electrons' heat and a film's interfaces are left out.", "known_error": "It usually reads low, and it failed its check on films. For about 55 bulk oxide glasses at room temperature, it gave a median 0.8 of the measured value, and 0.65 to 1.1 for eight in ten. About a quarter of those were measured as diffusivities, which we multiplied by our own heat capacities. For 19 oxide and nitride films the median was 0.8 too, but that range was 0.5 to 1.6, and it predicted the changes between one laboratory's films no better than assuming none. In–Zn and In–Ga–Zn oxides read 0.45 to 0.75, and no oxide of Hf or Zr could be checked. Other temperatures are nearly unchecked, and the cold values can be much lower still, as Si₃N₄'s was at 100 K.", "at_300_k_w_per_m_k": 0.906, "along_x_y_and_z_at_300_k_w_per_m_k": [0.927, 0.937, 0.853], "by_temperature_w_per_m_k": {"100 K": 0.431, "150 K": 0.608, "200 K": 0.74, "250 K": 0.836, "300 K": 0.906, "400 K": 0.994, "500 K": 1.04, "600 K": 1.07}}, "dielectric_response": {"method": "Perturbation theory in r²SCAN+rVV10 by our DFT code, on a shifted 2×2×2 mesh, with the ions' part from the harmonic modes at Γ. One soft mode can dominate that part in a cell.", "known_error": "These weren't themselves checked against measurements. In 356 oxide cells both constants were a median 2% above those of a method in VASP, whose static constant erred by about 25% against measured oxides. That one was 1.6 to 1.8 times too high for five of nine films with much La or Zr, and only 0.4 to 0.6 of the four highest measured constants, those of Nb₂O₅, SrTa₂O₆, LaLuO₃ and a bismuth borate.", "electronic_dielectric_constant": 4.58, "static_dielectric_constant": 24.8, "mean_born_charges_e": {"Al": 3.28, "Hf": 5.27, "O": -2.58, "Ta": 6.22, "Zr": 5.42}}, "run_times": ["r²SCAN+rVV10 relaxation, perturbation theory with a field and Allen–Feldman sums in our DFT code (102 atoms): 635 s on 16 vCPUs (AMD EPYC)."]}